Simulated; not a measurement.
{"material": "amorphous SiO₂/largely crystalline HfO₂ with an oxide layer of 50% Ga and 50% Gd", "family": "dipole layers between amorphous silica and largely crystalline hafnia", "design": {"dopant": "Ga", "codopant": "Gd", "share": 50}, "added_cations_1e14_per_cm2": {"Ga": 3.63, "Gd": 3.63}, "method": "Learned potentials made this structure. NEP89 quenched the two films, and PET-MAD relaxed them, and then, with every mass set to 25 u, melted the middle of the stack at 5000 K, held it at 3200 K for 4.5 ps, cooled it to 1400 K in 9 ps and then to 100 K, and relaxed it. r²SCAN in VASP at 420 eV (PAW, Γ point, dipole correction) then relaxed it for up to 12 steps, towards 0.12 eV/Å. Atoms tagged 0 stayed where the potentials put them, and those tagged 2 moved as one body. A threshold shift is the vacuum step of a blank, which is the same stack with a layer of HfO₂, less this stack's. The learned potential is poor for open 4f shells, so it melted Y in place of Gd, and only the DFT relaxation tells the two apart. There Gd is trivalent, with its 4f electrons held in the core, so their levels are left out of the gap. Our DFT code has no PAW file of Eu, Gd or Yb with 4f in the core, so VASP calculated these cells. The undoped ones are our DFT code's.", "check_against_measurements": "This method missed its check: for six elements, differences between mean shifts were 0.32 V off, where 0.25 was allowed and predicting no change gives 0.44. That supports a large change's direction, and not its size. The other quantities are unchecked. No measured shift was compared for Ga. Measured with Gd alone, in other stacks: about −0.35 V from a cap of unknown dose, though +0.11 V without the gate's silicon overlayer (Caraveo-Frescas et al., Applied Physics Letters, 2012).", "limits": "There is no silicon channel, gate metal or fixed charge, and the layer was put at the interface by hand. The potentials have no explicit long-range electrostatics. PET-MAD's energies favour large dipoles more than r²SCAN's do, so it probably exaggerates differences between layers. The slab's free faces can set its gap. The melt's height is fixed by an assumed volume for each oxide, which the added thickness mostly repeats.", "note": "This is one small glass. Its step scatters from glass to glass by 0.6 to 1.2 V, depending on the layer, so only the mean of many is a prediction. A state's shares are of its weight inside VASP's PAW spheres, and another division would give other shares.", "zero_of_the_shifts": "The blank only adds HfO₂ to HfO₂, which should shift nothing, yet its vacuum step lies 0.26 ± 0.05 V from that of the stack with no layer, for an unknown cause. So the zero of these shifts is unsure by about that much, and those from the blank were mostly more negative than the measured ones. This layer's mean shift is negative from the blank and positive from the stack with no layer, so the calculation doesn't show which way it moves a threshold.", "threshold_shift_of_all_cells_V": {"mean": -0.247, "standard_error": 0.072, "cells": 127, "mean_from_the_stack_with_no_layer": 0.017}, "r2SCAN": {"vacuum_step_hafnia_less_silica_eV": -0.861, "slab_gap_eV": 4.074, "highest_filled_state_shares": {"O": 0.91, "Si": 0.0, "Hf": 0.08, "Gd": 0.0, "Ga": 0.0}, "lowest_empty_state_shares": {"O": 0.35, "Si": 0.02, "Hf": 0.26, "Gd": 0.16, "Ga": 0.21}, "threshold_shift_V": -0.663, "largest_force_left_eV_per_angstrom": 0.08, "dopants": {"Ga": {"effective_coordination_number": 3.86, "oxygen_bond_angstrom": 1.857, "share_of_its_oxygens_on_Si": 0.31, "share_of_its_oxygens_on_Hf": 0.54}, "Gd": {"effective_coordination_number": 4.63, "oxygen_bond_angstrom": 2.249, "share_of_its_oxygens_on_Si": 0.62, "share_of_its_oxygens_on_Hf": 0.25}}, "Si_O_Si_bridges": 42, "oxygens_on_one_Si": 12, "O_O_bonds": 0}, "structure_from_the_learned_potentials": {"cell_angstrom": [10.5, 10.5, 29.0], "elements": "O Si Si O O O Si O O O O Si O Si Si O Si Si O O O Si Si O O O O O O O O O Si O O O Si Si O O O Si O O O O Si O Si O Si O O O O Si O O Si Si O O Si Si O O Si O Si O O O Hf O O Hf O O Hf O O O Hf Hf Hf O O Hf O O Hf O O Hf O O O Hf O O O O O O Hf Hf O O O O O O O O O O O Hf Hf O O O O O O Hf Hf O O Hf O O Hf Hf Hf O O O O Hf O Hf Hf Hf Gd Gd O Ga O O O Ga O O Ga O Gd Gd O O O O O Ga", "tags": "11011110011110101111101110110111100101000000001100000110011111001001000012212211222112212211122211111112211121121222122111212212221122222111122111111111111111111111", "positions_angstrom": [[1.637, 2.599, 9.496], [1.732, 8.04, 9.388], [0.545, 3.571, 8.833], [0.874, 2.426, 11.979], [10.124, 4.275, 9.992], [8.45, 5.258, 11.938], [4.92, 2.811, 11.518], [4.433, 6.752, 5.246], [5.133, 9.379, 5.742], [8.479, 9.198, 10.251], [4.865, 5.485, 9.508], [8.66, 4.222, 10.762], [8.804, 2.786, 11.662], [8.955, 9.348, 6.882], [5.43, 10.442, 12.093], [5.259, 4.156, 5.302], [9.32, 7.854, 10.689], [7.041, 0.103, 14.45], [1.436, 9.421, 12.517], [5.301, 2.25, 10.002], [7.716, 4.468, 14.525], [8.358, 6.497, 8.136], [2.7, 9.742, 11.641], [5.7, 7.601, 14.217], [3.351, 3.252, 11.444], [4.256, 7.725, 7.683], [8.731, 6.667, 9.707], [9.197, 7.817, 12.284], [6.817, 6.023, 8.06], [5.104, 1.5, 12.507], [8.344, 9.826, 15.034], [9.666, 0.822, 13.036], [5.917, 0.854, 9.358], [9.848, 2.943, 7.858], [9.446, 10.3, 8.096], [4.134, 9.529, 12.488], [4.066, 5.213, 5.68], [2.162, 2.263, 10.989], [5.896, 3.523, 7.712], [5.955, 1.586, 5.787], [10.474, 4.151, 5.569], [6.244, 3.152, 6.166], [1.408, 8.662, 7.919], [2.59, 8.597, 5.679], [10.284, 9.016, 5.957], [8.441, 7.936, 7.456], [5.542, 6.656, 15.593], [10.008, 0.828, 10.328], [6.064, 0.06, 6.4], [7.864, 3.404, 5.98], [1.165, 8.214, 6.386], [2.559, 4.74, 5.232], [1.379, 4.453, 7.735], [7.529, 1.036, 9.348], [2.732, 0.772, 11.079], [1.242, 4.994, 6.184], [0.971, 6.608, 6.215], [2.466, 6.588, 9.217], [9.972, 1.633, 11.697], [8.82, 0.083, 9.518], [5.591, 10.25, 10.501], [7.333, 4.183, 9.785], [9.262, 3.897, 6.644], [3.867, 6.323, 8.473], [2.786, 8.883, 10.268], [5.434, 0.229, 7.9], [4.122, 8.143, 6.085], [0.367, 7.932, 10.214], [6.134, 4.733, 8.773], [9.126, 5.378, 7.286], [7.634, 10.082, 6.243], [3.843, 5.244, 7.279], [3.545, 2.151, 17.961], [5.512, 7.663, 21.951], [5.51, 10.386, 21.758], [2.002, 4.71, 19.568], [9.011, 7.662, 21.95], [7.263, 5.176, 23.712], [0.269, 7.451, 18.46], [3.9, 3.738, 19.286], [9.014, 10.386, 21.758], [0.261, 2.736, 23.762], [9.011, 3.883, 23.339], [9.121, 4.756, 19.706], [7.337, 2.172, 18.376], [3.76, 5.177, 23.713], [9.009, 2.412, 21.95], [7.231, 7.564, 18.47], [3.76, 7.985, 23.764], [7.261, 2.735, 23.768], [9.076, 10.093, 19.669], [0.257, 0.871, 20.08], [9.045, 6.033, 18.027], [9.013, 9.132, 23.341], [0.262, 7.985, 23.764], [0.262, 10.427, 23.715], [7.048, 6.667, 16.327], [3.792, 7.475, 18.409], [5.475, 6.162, 18.223], [2.216, 0.61, 17.751], [7.294, 6.302, 20.09], [7.276, 9.046, 19.906], [0.329, 8.903, 19.833], [0.26, 5.177, 23.713], [2.012, 3.882, 23.339], [8.189, 4.85, 16.485], [3.756, 6.221, 20.119], [7.343, 1.048, 20.116], [7.261, 10.425, 23.715], [3.648, 1.019, 20.038], [10.208, 1.703, 15.858], [9.013, 5.136, 21.755], [1.764, 3.323, 17.906], [2.012, 10.385, 21.758], [5.512, 5.137, 21.756], [5.512, 2.412, 21.952], [10.01, 4.299, 15.743], [5.512, 3.883, 23.339], [7.261, 6.548, 22.239], [1.97, 6.168, 18.198], [7.364, 1.698, 14.533], [0.246, 9.376, 15.892], [2.012, 2.411, 21.95], [8.644, 0.645, 17.906], [3.761, 2.736, 23.765], [3.761, 1.296, 22.241], [5.487, 4.926, 19.726], [7.262, 7.984, 23.766], [2.01, 5.136, 21.756], [2.012, 9.132, 23.34], [0.286, 3.811, 20.0], [5.675, 10.361, 15.255], [0.26, 6.547, 22.238], [5.512, 9.133, 23.341], [0.26, 1.297, 22.24], [2.011, 7.663, 21.948], [3.761, 10.426, 23.716], [9.075, 3.419, 17.998], [0.147, 6.306, 20.087], [1.975, 10.205, 19.648], [9.027, 8.568, 18.1], [7.26, 1.297, 22.241], [3.761, 6.548, 22.238], [5.472, 10.183, 19.622], [10.161, 9.237, 13.606], [6.723, 5.731, 13.048], [5.698, 3.96, 12.321], [4.536, 8.976, 14.905], [5.556, 8.726, 18.162], [3.994, 2.523, 16.157], [2.006, 8.606, 17.917], [0.191, 3.073, 17.031], [3.714, 8.984, 19.801], [7.17, 3.752, 19.662], [9.436, 0.076, 16.355], [6.762, 3.462, 16.848], [5.588, 3.067, 14.932], [9.204, 2.87, 14.165], [4.302, 7.48, 16.275], [6.775, 10.068, 12.905], [5.513, 1.23, 18.221], [2.893, 9.622, 14.977], [5.232, 5.221, 14.953], [1.953, 9.788, 16.448]]}, "structure_after_r2SCAN": {"cell_angstrom": [10.5, 10.5, 29.0], "elements": "O Si Si O O O Si O O O O Si O Si Si O Si Si O O O Si Si O O O O O O O O O Si O O O Si Si O O O Si O O O O Si O Si O Si O O O O Si O O Si Si O O Si Si O O Si O Si O O O Hf O O Hf O O Hf O O O Hf Hf Hf O O Hf O O Hf O O Hf O O O Hf O O O O O O Hf Hf O O O O O O O O O O O Hf Hf O O O O O O Hf Hf O O Hf O O Hf Hf Hf O O O O Hf O Hf Hf Hf Gd Gd O Ga O O O Ga O O Ga O Gd Gd O O O O O Ga", "tags": "11011110011110101111101110110111100101000000001100000110011111001001000012212211222112212211122211111112211121121222122111212212221122222111122111111111111111111111", "positions_angstrom": [[1.602, 2.572, 9.5], [1.698, 8.013, 9.381], [0.545, 3.571, 8.833], [0.797, 2.385, 11.999], [10.101, 4.245, 10.007], [8.39, 5.148, 12.012], [4.843, 2.759, 11.495], [4.433, 6.752, 5.246], [5.133, 9.379, 5.742], [8.446, 9.138, 10.227], [4.866, 5.489, 9.502], [8.629, 4.176, 10.78], [8.734, 2.708, 11.622], [8.955, 9.348, 6.882], [5.295, 10.382, 12.092], [5.259, 4.156, 5.302], [9.289, 7.806, 10.692], [6.827, -0.003, 14.467], [1.297, 9.38, 12.478], [5.246, 2.201, 9.992], [7.453, 4.362, 14.607], [8.358, 6.497, 8.136], [2.578, 9.712, 11.639], [5.435, 7.496, 14.28], [3.279, 3.22, 11.441], [4.256, 7.725, 7.683], [8.707, 6.615, 9.717], [9.151, 7.752, 12.28], [6.817, 6.023, 8.06], [4.989, 1.45, 12.495], [8.11, 9.702, 15.054], [9.557, 0.761, 13.056], [5.88, 0.804, 9.379], [9.848, 2.943, 7.858], [9.446, 10.3, 8.096], [3.99, 9.494, 12.511], [4.066, 5.213, 5.68], [2.081, 2.235, 11.007], [5.896, 3.523, 7.712], [5.955, 1.586, 5.787], [10.474, 4.151, 5.569], [6.244, 3.152, 6.166], [1.408, 8.662, 7.919], [2.59, 8.597, 5.679], [10.284, 9.016, 5.957], [8.441, 7.936, 7.456], [5.224, 6.514, 15.627], [9.988, 0.754, 10.36], [6.064, 0.06, 6.4], [7.864, 3.404, 5.98], [1.165, 8.214, 6.386], [2.559, 4.74, 5.232], [1.379, 4.453, 7.735], [7.494, 0.968, 9.395], [2.639, 0.744, 11.096], [1.242, 4.994, 6.184], [0.971, 6.608, 6.215], [2.46, 6.576, 9.21], [9.906, 1.57, 11.724], [8.804, 0.034, 9.528], [5.495, 10.195, 10.502], [7.314, 4.166, 9.787], [9.262, 3.897, 6.644], [3.867, 6.323, 8.473], [2.73, 8.87, 10.266], [5.434, 0.229, 7.9], [4.122, 8.143, 6.085], [0.327, 7.876, 10.184], [6.134, 4.733, 8.773], [9.126, 5.378, 7.286], [7.634, 10.082, 6.243], [3.843, 5.244, 7.279], [3.227, 1.99, 18.043], [5.152, 7.459, 21.994], [5.151, 10.182, 21.801], [1.665, 4.538, 19.626], [8.651, 7.458, 21.993], [6.903, 4.972, 23.755], [-0.076, 7.274, 18.531], [3.571, 3.574, 19.349], [8.654, 10.182, 21.801], [-0.099, 2.531, 23.805], [8.652, 3.679, 23.382], [8.773, 4.572, 19.769], [6.988, 1.993, 18.441], [3.401, 4.973, 23.756], [8.65, 2.208, 21.993], [6.879, 7.393, 18.54], [3.401, 7.781, 23.808], [6.901, 2.531, 23.811], [8.731, 9.907, 19.721], [-0.096, 0.675, 20.128], [8.679, 5.861, 18.106], [8.653, 8.928, 23.384], [-0.098, 7.78, 23.807], [-0.098, 10.223, 23.758], [6.714, 6.501, 16.399], [3.453, 7.303, 18.461], [5.129, 5.998, 18.275], [1.919, 0.444, 17.831], [6.924, 6.123, 20.148], [6.926, 8.869, 19.954], [-0.006, 8.723, 19.878], [-0.1, 4.973, 23.756], [1.652, 3.678, 23.382], [7.856, 4.687, 16.572], [3.412, 6.047, 20.166], [7.0, 0.866, 20.165], [6.901, 10.221, 23.758], [3.297, 0.834, 20.104], [9.924, 1.564, 15.924], [8.653, 4.932, 21.798], [1.455, 3.158, 17.99], [1.652, 10.181, 21.801], [5.152, 4.933, 21.8], [5.152, 2.208, 21.995], [9.7, 4.183, 15.872], [5.152, 3.679, 23.382], [6.901, 6.344, 22.282], [1.616, 5.994, 18.264], [7.156, 1.591, 14.548], [-0.031, 9.232, 15.994], [1.652, 2.207, 21.993], [8.293, 0.471, 17.96], [3.402, 2.532, 23.808], [3.401, 1.092, 22.284], [5.144, 4.763, 19.778], [6.902, 7.78, 23.81], [1.651, 4.932, 21.799], [1.652, 8.928, 23.383], [-0.055, 3.648, 20.035], [5.426, 10.276, 15.228], [-0.099, 6.343, 22.281], [5.152, 8.929, 23.384], [-0.1, 1.092, 22.283], [1.651, 7.459, 21.991], [3.402, 10.222, 23.759], [8.727, 3.236, 18.076], [-0.219, 6.127, 20.144], [1.635, 10.023, 19.709], [8.683, 8.385, 18.176], [6.901, 1.093, 22.284], [3.401, 6.344, 22.282], [5.125, 10.003, 19.677], [10.069, 9.165, 13.674], [6.587, 5.657, 13.086], [5.632, 3.908, 12.265], [4.27, 8.87, 14.932], [5.212, 8.558, 18.223], [3.687, 2.366, 16.248], [1.678, 8.425, 17.982], [-0.134, 2.918, 17.137], [3.371, 8.804, 19.848], [6.808, 3.579, 19.698], [9.146, -0.058, 16.424], [6.445, 3.279, 16.895], [5.281, 2.906, 14.975], [8.996, 2.806, 14.189], [3.982, 7.333, 16.315], [6.618, 9.97, 12.914], [5.173, 1.057, 18.299], [2.609, 9.504, 15.024], [4.941, 5.088, 14.955], [1.686, 9.624, 16.528]]}, "run_times": ["melt and quench of 2 cells with the learned potential PET-MAD, 64 runs (164 atoms): 2,057 to 6,006 s each on 4 vCPUs (AMD EPYC, Intel Xeon).", "r²SCAN relaxation in VASP, 128 runs (164 atoms): 803 to 10,857 s each on 16 vCPUs (AMD EPYC, Intel Xeon).", "HSE06 single point in VASP, 4 runs (164 atoms): 1,574 to 2,315 s each on 16 vCPUs (AMD EPYC, Intel Xeon)."]}